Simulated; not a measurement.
{"formula": "MnFeRhSi", "space_group": "F-43m", "property": "altermagnetism and spin splitting", "method": {"name": "r²SCAN", "program": "dft", "known_error": "Its classing of a given order agreed with a second analysis for all 137 antiferromagnets in our tests, so it is as sure as the calculated order and structure."}, "notes": ["The remaining notes are on the crystal's structure and ground state.", "r²SCAN puts the magnetic metals Cr, Fe and Co too low in energy beside many of their compounds, so one that has been made can seem unstable, most of all where that element is among its competing phases.", "r²SCAN can give a metal moments that are too large, or that the real one lacks, and can choose the wrong order."], "caution": "The crystal's structure or ground state is in some doubt; see the notes after the results.", "structure": {"cell": {"a": 5.8}, "sites": [["Mn", "4a", 0, 0, 0], ["Fe", "4c", 0.25, 0.25, 0.25], ["Rh", "4d", 0.75, 0.75, 0.75], ["Si", "4b", 0.5, 0.5, 0.5]], "relaxed_in": "r²SCAN", "starting_structure": "a calculated one from the Open Quantum Materials Database"}, "values": {"is_altermagnet": false, "largest_spin_moment_within_a_sphere_μB": 3.37}, "ground_state": {"method": "r²SCAN", "program": "dft", "energy_above_hull_meV_per_atom": 120, "magnetic_order": "antiferromagnetic"}, "notes_on_the_results": {"notes": ["In the calculated order, spins are opposed in 1/8 of the Fe–Mn pairs at 2.51 Å. The real crystal's pattern can be another.", "It isn't an altermagnet, since a translation takes one spin's atoms to the other's, which makes the two spins' bands the same at every k-point. None of the orders that were searched is one.", "The remaining notes are on the crystal's structure and ground state.", "In its magnetic order, a distortion strains the crystal by up to 0.8% and shifts atoms by up to 0.09 Å, which is averaged out in the structure that is given."]}}